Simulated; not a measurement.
{"material": "amorphous Al₅₅Hf₁₈La₁₆Ti₁₁ oxide", "nominal_atomic_percent": {"Al": 20.79, "Hf": 6.81, "La": 6.05, "O": 62.19, "Ti": 4.16}, "how_its_cells_were_made": "The learned potential PET-MAD-S 1.6 cooled 6 melts of about 100 atoms (starting temperature 3100 to 3400 K) at 67 to 75 K/ps, with its pressure corrected to DFT's, to 45% of their starting temperature, and then to 300 K in a few ps. VASP, in r²SCAN+rVV10 without spin, then relaxed each glass's atoms and volume at 0 K. Springs kept the hot anions from pairing. So fast a quench leaves more disorder than a real glass has, and the composition may really crystallise or unmix.", "cell": "Number 6 of 6. One cell's values scatter about the glass's.", "atoms_in_the_cell": {"Al": 20, "Hf": 7, "La": 6, "O": 61, "Ti": 4}, "structure": {"method": "A learned potential's quench, last relaxed in r²SCAN+rVV10 by our DFT code.", "cubic_cell_side_angstrom": 10.675, "positions_angstrom": {"Al": [[10.4, 6.7, 1.56], [4.46, 1.31, 5.73], [6.05, 8.68, 9.76], [2.49, 2.06, 10.49], [1.55, 8.41, 5.81], [5.0, 1.58, 3.11], [0.04, 9.17, 3.33], [7.51, 6.68, 0.41], [5.22, 0.79, 0.37], [10.33, 0.81, 9.43], [0.88, 9.19, 0.45], [6.21, 9.68, 4.37], [9.43, 4.74, 9.53], [1.82, 4.82, 0.15], [8.34, 4.48, 2.24], [9.25, 1.86, 7.03], [8.19, 7.26, 3.69], [8.07, 2.46, 0.11], [3.99, 2.23, 8.19], [0.97, 3.54, 8.29]], "Hf": [[6.91, 6.79, 6.41], [4.32, 9.31, 7.28], [7.95, 1.72, 4.37], [5.57, 4.2, 4.21], [2.13, 6.06, 3.38], [10.32, 5.65, 6.01], [3.3, 7.52, 10.62]], "La": [[9.99, 7.81, 8.93], [5.02, 4.19, 0.34], [3.0, 9.87, 3.06], [3.57, 5.48, 6.69], [1.6, 2.77, 4.89], [8.16, 9.85, 1.43]], "O": [[5.05, 3.26, 2.54], [0.84, 7.63, 2.87], [4.19, 0.78, 1.78], [7.64, 3.62, 3.64], [1.08, 9.65, 4.66], [9.79, 1.94, 5.38], [9.24, 6.06, 10.65], [7.05, 5.78, 8.25], [6.06, 9.98, 0.25], [10.52, 2.2, 8.2], [3.53, 4.75, 4.4], [1.35, 7.54, 10.16], [3.48, 1.34, 4.21], [4.8, 10.1, 5.36], [0.28, 9.88, 9.59], [2.43, 9.05, 7.13], [7.72, 8.09, 9.98], [1.09, 5.55, 1.55], [0.92, 2.39, 2.75], [0.29, 7.39, 6.52], [7.34, 7.61, 2.0], [5.02, 7.42, 6.73], [9.2, 3.25, 1.26], [6.01, 6.0, 3.54], [9.07, 8.8, 3.53], [6.93, 8.11, 4.79], [9.05, 0.29, 7.92], [7.76, 2.75, 6.8], [1.27, 4.41, 6.82], [2.42, 2.77, 8.81], [5.97, 4.86, 6.17], [6.42, 2.08, 0.45], [6.49, 0.41, 3.22], [2.62, 9.21, 0.88], [9.65, 5.3, 7.86], [8.52, 6.16, 5.21], [3.67, 2.85, 6.45], [9.02, 1.08, 2.81], [2.57, 7.22, 4.97], [10.01, 8.3, 0.86], [5.8, 2.16, 4.83], [3.16, 5.59, 9.92], [4.05, 1.43, 9.92], [7.48, 10.66, 5.53], [4.38, 0.71, 7.41], [0.71, 5.0, 4.38], [9.02, 0.99, 10.62], [9.16, 6.0, 2.68], [3.63, 6.68, 1.96], [0.85, 1.5, 0.03], [8.13, 3.54, 9.39], [0.43, 10.32, 1.97], [5.12, 8.82, 3.05], [5.26, 3.5, 8.57], [6.32, 9.63, 8.16], [0.48, 4.36, 9.76], [7.1, 5.04, 1.07], [5.56, 7.1, 0.29], [4.33, 8.52, 9.22], [8.31, 8.17, 7.16], [2.76, 3.48, 0.76]], "Ti": [[7.78, 9.88, 7.15], [5.46, 7.24, 2.32], [10.48, 1.61, 1.72], [6.84, 4.02, 7.83]]}}, "density": {"method": "The volume that VASP's r²SCAN+rVV10 gave after the learned potential's quench.", "known_error": "It was 4% from the measured density (root mean square) in 45 oxide glasses and dense films.", "g_per_cm3": 5.17}, "thermal_conductivity": {"method": "Calculated by the harmonic theory of Allen and Feldman, in r²SCAN+rVV10 without spin, by our plane-wave PAW DFT code. That relaxed the cell's atoms again at its volume, to 0.003 eV/Å, and found its force constants by perturbation theory, at 500 eV and Γ. They were interpolated to 4×4×4 wavevectors, with the long-ranged forces of the Born charges. A mode's diffusivity sums its couplings to the others by the heat flux, and we gave that sum's delta function a Gaussian's standard deviation of 1.3 meV, which is four spacings of the lower half of the modes. The modes have Bose–Einstein statistics, and the structure is frozen at every temperature. Anharmonicity, the long free paths of sound waves, any electrons' heat and a film's interfaces are left out.", "known_error": "It usually reads low, and it failed its check on films. For about 55 bulk oxide glasses at room temperature, it gave a median 0.8 of the measured value, and 0.65 to 1.1 for eight in ten. About a quarter of those were measured as diffusivities, which we multiplied by our own heat capacities. For 19 oxide and nitride films the median was 0.8 too, but that range was 0.5 to 1.6, and it predicted the changes between one laboratory's films no better than assuming none. In–Zn and In–Ga–Zn oxides read 0.45 to 0.75, and no oxide of Hf or Zr could be checked. Other temperatures are nearly unchecked, and the cold values can be much lower still, as Si₃N₄'s was at 100 K.", "at_300_k_w_per_m_k": 0.872, "along_x_y_and_z_at_300_k_w_per_m_k": [0.893, 0.88, 0.842], "by_temperature_w_per_m_k": {"100 K": 0.381, "150 K": 0.559, "200 K": 0.696, "250 K": 0.797, "300 K": 0.872, "400 K": 0.968, "500 K": 1.02, "600 K": 1.06}}, "dielectric_response": {"method": "Perturbation theory in r²SCAN+rVV10 by our DFT code, on a shifted 2×2×2 mesh, with the ions' part from the harmonic modes at Γ. One soft mode can dominate that part in a cell.", "known_error": "These weren't themselves checked against measurements. In 356 oxide cells both constants were a median 2% above those of a method in VASP, whose static constant erred by about 25% against measured oxides. That one was 1.6 to 1.8 times too high for five of nine films with much La or Zr, and only 0.4 to 0.6 of the four highest measured constants, those of Nb₂O₅, SrTa₂O₆, LaLuO₃ and a bismuth borate.", "electronic_dielectric_constant": 3.57, "static_dielectric_constant": 14.8, "mean_born_charges_e": {"Al": 2.85, "Hf": 4.82, "La": 4.12, "O": -2.17, "Ti": 4.21}}, "run_times": ["r²SCAN+rVV10 relaxation, perturbation theory with a field and Allen–Feldman sums in our DFT code (98 atoms): 560 s on 16 vCPUs (AMD EPYC)."]}